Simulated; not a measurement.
{"formula": "ZrNF", "space_group": "P2_1/c", "property": "relaxed structure and formation energy", "method": {"name": "r²SCAN", "program": "dft", "known_error": "On oxides and halides in our tests, it missed measured formation enthalpies by 0.07 eV per atom and volumes by 1% on average. Its competing phases and elements may have used any of our builds. Put on one zero, their energies agreed within 0.13 meV per atom in nine of ten, but about one magnetic run in fifty ended in another state."}, "notes": ["A learned potential took the relaxation's first steps, and DFT finished it. No distortion of lower symmetry was looked for, except any that an order of spins or orbitals brings, so the crystal may be unstable against one.", "The hull is built from a list of measured and predicted phases of these elements, in the same method. Most of those were relaxed by a learned potential and then loosely by DFT, which in a few left the potential's cell as it was.", "In our tests the cohesive energies of 22 transition metals missed by 0.4 eV per atom on average, and a compound carries its elements' errors in proportion.", "The formation energy is relative to ω-Zr (lower in r²SCAN than its usual form), N₂ molecules and F₂ molecules.", "Our list of phases has no other structure of this formula, so none was compared.", "The relaxed crystal is itself among the listed phases, one from the Materials Project.", "The gap in r²SCAN is typically 20 to 30% too narrow, by our tests."], "structure": {"cell": {"a": 5.376, "b": 5.323, "c": 5.395, "beta": 99.98}, "sites": [["Zr", "4e", 0.1796, 0.0214, 0.2848], ["N", "4e", 0.0374, 0.7473, 0.5092], ["F", "4e", 0.4508, 0.1708, 0.6591]], "relaxed_in": "r²SCAN", "before_relaxation": {"source": "a calculated one from the Materials Project", "space_group": "P2_1/c", "cell": {"a": 5.376, "b": 5.323, "c": 5.395, "beta": 99.88}, "sites": [["Zr", "4e", 0.1798, 0.0216, 0.2845], ["N", "4e", 0.0376, 0.7473, 0.5091], ["F", "4e", 0.4507, 0.1714, 0.6585]]}}, "values": {"formation_energy_eV_per_atom": -2.839, "energy_above_hull_meV_per_atom": 0, "cohesive_energy_eV_per_atom": 6.62, "band_gap_eV": 2.57, "gap_is_direct": false, "least_direct_gap_eV": 3.0, "density_g_per_cm3": 5.43, "volume_Å3_per_atom": 12.67, "magnetic_order": "none", "dimensions_of_bonding": 3, "is_polar": false, "nearest_neighbours_Å": {"Zr–N": 2.11, "Zr–F": 2.21}, "neighbours": {"Zr": "4 N at 2.11 to 2.16 Å and 3 F (1 at 2.21, 1 at 2.37 and 1 at 2.41 Å)", "N": "4 Zr at 2.11 to 2.16 Å", "F": "3 Zr (1 at 2.21, 1 at 2.37 and 1 at 2.41 Å)"}, "shortest_distances_of_other_pairs_Å": {"Zr–Zr": 3.27}, "lowest_mixture_of_other_formulas": [{"formula": "Zr3N4", "space_group": "Pnma", "share_of_atoms": 0.583, "formation_energy_eV_per_atom": -1.806, "structure_is_from": "the Materials Project"}, {"formula": "ZrF4", "space_group": "P2_1/c", "share_of_atoms": 0.417, "formation_energy_eV_per_atom": -4.045, "structure_is_from": "the Materials Project"}], "energy_above_that_mixture_meV_per_atom": -100}, "notes_on_the_results": {"notes": ["Through its 4 N and 3 F, Zr shares edges with 7 Zr, and corners with 4 Zr.", "No moments survive from a start with parallel spins.", "The band gap is indirect, from a point near k = (0, 0.43, 0) to Γ. The least direct gap lies at Γ. Here k is in the reciprocal axes of the conventional cell."]}, "run_times": {"relaxation_and_ground_state": ["r²SCAN single point, 2 runs (12 atoms): 11 s (72 k-points, spin-polarised) and 13 s (240 k-points) on 4 vCPUs (AMD EPYC).", "r²SCAN relaxation (12 atoms, 72 k-points, 7 steps): 14 s on 4 vCPUs (AMD EPYC).", "r²SCAN single point with band energies (12 atoms, 72 k-points, bands at 134 k-points): 7 s on 16 vCPUs (AMD EPYC).", "r²SCAN single point with band energies, 2 runs (12 atoms, 72 k-points): 8 s (bands at 18 k-points) and 10 s (bands at 57 k-points) on 4 vCPUs (AMD EPYC).", "Together these used 5.6 vCPU-minutes."]}}